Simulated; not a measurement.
{"series": "Loss of dmp from MMe2(dmp) as a radical, in the gas", "what_changes": "the central atom, M", "about": "These values are gathered from the members' own records, and the series may have further members that aren't given here. A pair of members is compared in the methods that have both. The methods disagree on it if two put it in opposite orders, each by more than any stated margin, and it's otherwise too close to tell if one is within that margin. Signs are counted likewise. A percentage is null where the mean size is within the margin. Agreement between methods doesn't show that they're right.", "quantities": [{"quantity": "the reaction's enthalpy at 298 K, in kJ/mol", "methods_and_checks": ["Single points, in Gaussian bases, on PBE0-D3(BJ) structures, with shared vibrational and spin–orbit terms. CCSD(T) is in a triple-zeta basis, with MP2's correction to quadruple zeta. A member may never have been made. The check that follows covers only the members that are marked as within it. On 36 measured main-group bond enthalpies (nearly all to H, halogens or alkyls, and none of them to Ga or In), ωB97M-V is off by a mean of 10 kJ/mol (3.1%), and passes the marks that were set beforehand."], "members": [{"member": "BMe2(dmp)", "ωB97M-V": 491.3, "PBE0-D3(BJ)": 467.3, "r²SCAN-D4": 442.4, "ωB97M(2)": 497.0, "CCSD(T)": 492.7}, {"member": "AlMe2(dmp)", "ωB97M-V": 441.5, "PBE0-D3(BJ)": 411.9, "r²SCAN-D4": 401.2, "ωB97M(2)": 439.6, "CCSD(T)": 436.2}, {"member": "GaMe2(dmp)", "ωB97M-V": 376.7, "PBE0-D3(BJ)": 360.6, "r²SCAN-D4": 349.9, "ωB97M(2)": 387.4, "CCSD(T)": 389.5}, {"member": "InMe2(dmp)", "ωB97M-V": 322.8, "PBE0-D3(BJ)": 302.5, "r²SCAN-D4": 288.8, "ωB97M(2)": 329.0, "CCSD(T)": 327.6}], "agreement": {"margin": 4.0, "all methods": {"on_each_member's_sign": {"agree": 4, "disagree": 0}, "on_each_pair's_order": {"agree": 6, "disagree": 0}}, "PBE0-D3(BJ) against ωB97M-V": {"on_each_member's_sign": {"agree": 4, "disagree": 0}, "on_each_pair's_order": {"agree": 6, "disagree": 0}, "mean_difference": -22.5, "mean_absolute_difference_as_percent_of_the_mean_size": 5.5, "mean_absolute_difference_in_changes_between_members_as_percent_of_their_mean_size": 7.8}, "r²SCAN-D4 against ωB97M-V": {"on_each_member's_sign": {"agree": 4, "disagree": 0}, "on_each_pair's_order": {"agree": 6, "disagree": 0}, "mean_difference": -37.5, "mean_absolute_difference_as_percent_of_the_mean_size": 9.2, "mean_absolute_difference_in_changes_between_members_as_percent_of_their_mean_size": 12.7}, "ωB97M(2) against ωB97M-V": {"on_each_member's_sign": {"agree": 4, "disagree": 0}, "on_each_pair's_order": {"agree": 6, "disagree": 0}, "mean_difference": 5.17, "mean_absolute_difference_as_percent_of_the_mean_size": 1.5, "mean_absolute_difference_in_changes_between_members_as_percent_of_their_mean_size": 6.7}, "CCSD(T) against ωB97M-V": {"on_each_member's_sign": {"agree": 4, "disagree": 0}, "on_each_pair's_order": {"agree": 6, "disagree": 0}, "mean_difference": 3.42, "mean_absolute_difference_as_percent_of_the_mean_size": 1.5, "mean_absolute_difference_in_changes_between_members_as_percent_of_their_mean_size": 10.1}}}]}